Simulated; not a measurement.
{"formula": "Ni2FeO4", "space_group": "Fd-3m", "property": "relaxed structure and formation energy", "method": {"name": "r²SCAN", "program": "dft", "known_error": "On oxides and halides in our tests, it missed measured formation enthalpies by 0.07 eV per atom and volumes by 1% on average. Its competing phases and elements may have used one too. Put on one zero, their energies agreed within 0.13 meV per atom in nine of ten, but about one magnetic run in fifty ended in another state."}, "notes": ["A learned potential took the relaxation's first steps, and DFT finished it. No distortion of lower symmetry was looked for, except any that an order of spins or orbitals brings, so the crystal may be unstable against one.", "The hull is built from a list of measured and predicted phases of these elements, in the same method. Most of those were relaxed by a learned potential and then loosely by DFT, which in a few left the potential's cell as it was.", "In our tests the cohesive energies of 22 transition metals missed by 0.4 eV per atom on average, and a compound carries its elements' errors in proportion.", "The states at the Fermi level are averaged over about 0.1 eV.", "Without a U, r²SCAN can turn an insulating oxide or halide with moments into a metal.", "r²SCAN can give a metal moments that are too large, or that the real one lacks, and can choose the wrong order."], "structure": {"origin_choice": 2, "cell": {"a": 8.192}, "sites": [["Ni", "16c", 0, 0, 0], ["Fe", "8b", 0.375, 0.375, 0.375], ["O", "32e", 0.2414, 0.2414, 0.2414]], "relaxed_in": "r²SCAN", "before_relaxation": {"source": "a calculated one from the Materials Project", "space_group": "Fd-3m", "origin_choice": 2, "cell": {"a": 8.19}, "sites": [["Ni", "16c", 0, 0, 0], ["Fe", "8b", 0.375, 0.375, 0.375], ["O", "32e", 0.2414, 0.2414, 0.2414]]}}, "values": {"formation_energy_eV_per_atom": -1.364, "energy_above_hull_meV_per_atom": 0, "cohesive_energy_eV_per_atom": 4.98, "band_gap_eV": 0.0, "states_at_fermi_level_per_eV_per_atom": 0.37, "unenhanced_sommerfeld_coefficient_mJ_per_K2_per_mol_of_atoms": 0.87, "density_g_per_cm3": 5.73, "volume_Å3_per_atom": 9.82, "magnetic_order": "ferrimagnetic", "kind_of_order_is_decided_in_this_method": true, "net_moment_μB_per_formula_unit": 2.0, "dimensions_of_bonding": 3, "is_polar": false, "nearest_neighbours_Å": {"Fe–O": 1.9, "Ni–O": 1.98}, "neighbours": {"Ni": "6 O at 1.98 Å [NiO₆ octahedron, angles 86 to 94°]", "Fe": "4 O at 1.90 Å [FeO₄ tetrahedron]", "O": "1 Fe at 1.90 Å and 3 Ni at 1.98 Å"}, "shortest_distances_of_other_pairs_Å": {"Ni–Ni": 2.9, "Ni–Fe": 3.4, "Fe–Fe": 3.55}, "lowest_mixture_of_other_formulas": [{"formula": "Ni3O4", "space_group": "Fd-3m", "share_of_atoms": 0.5, "formation_energy_eV_per_atom": -1.127, "structure_is_by_analogy": true}, {"formula": "NiFe2O4", "space_group": "Imma", "share_of_atoms": 0.5, "formation_energy_eV_per_atom": -1.581, "structure_is_from": "the Materials Project"}], "energy_above_that_mixture_meV_per_atom": -10}, "notes_on_the_results": {"notes": ["Through its 6 O, Ni shares edges with 6 Ni, and corners with 6 Fe. Through its 4 O, Fe shares corners with 12 Ni.", "The formation energy is relative to ferromagnetic fcc Ni, ferromagnetic bcc Fe and O₂ molecules.", "No other structure of this formula was found to lie lower.", "The relaxed crystal is itself among the listed phases, one from the Materials Project, and the Materials Project or the COD lists a sample in its space group."]}, "run_times": {"relaxation_and_ground_state": ["r²SCAN single point, 18 runs (14 atoms): from 4 s (6×6×6 k-mesh, light settings) to 24 s (9×9×9 k-mesh, spin-polarised) on 4 vCPUs, summing to 3.5 min.", "r²SCAN single point, 4 runs (28 atoms, 108 k-points, spin-polarised, light settings): 12 to 19 s each on 16 vCPUs (AMD EPYC), summing to 69 s.", "r²SCAN relaxation, 3 runs (14 atoms, 7×7×7 k-mesh, spin-polarised): from 8 s (5 steps) to 41 s (6 steps) on 4 vCPUs, summing to 65 s.", "r²SCAN relaxation (14 atoms, 7×7×7 k-mesh, spin-polarised, 12 steps): 3.1 min on 16 vCPUs (AMD EPYC).", "r²SCAN single point with band energies, 3 runs (14 atoms, 9×9×9 k-mesh, spin-polarised): from 11 s (bands at 6 k-points) to 31 s (bands at 11 k-points) on 4 vCPUs, summing to 57 s.", "Together these used 90 vCPU-minutes."]}}